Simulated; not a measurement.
{"formula": "Li6PS5I", "space_group": "Cc", "property": "refractive index and optical absorption", "method": {"name": "r²SCAN by independent particles, moved to HSE06's gap, without excitons, local fields, phonons or spin–orbit coupling", "program": "dft", "known_error": "In our tests on 54 crystals with direct gaps over 1.2 eV, it missed the refractive index measured below the gap by 3% on average, while Abbe numbers were about a quarter too high, and absorption near the edge was often only half the measured."}, "notes": ["If p, d or f levels of I form a band edge, spin–orbit coupling mixes them, which can brighten a weak or forbidden transition, though not one that parity forbids.", "The onsets share the error of HSE06's gap. In our tests on 150 semiconductors to which it gave 1 to 4 eV, HSE06 missed the measured gap by 0.3 eV on average, and was up to about 1 eV too narrow in ionic ones.", "The remaining notes are on the crystal's structure and ground state.", "The gap in r²SCAN is typically 20 to 30% too narrow, by our tests."], "caution": "Some of these results are doubtful; see the notes after them.", "structure": {"cell": {"a": 12.497, "b": 7.227, "c": 12.294, "beta": 109.38}, "sites": [["Li", "4a", 0.0223, -0.0108, 0.001], ["Li", "4a", 0, 0.4906, 0.5], ["Li", "4a", 0.194, 0.0618, 0.2673], ["Li", "4a", 0.1922, 0.4533, 0.2646], ["Li", "4a", 0.2048, 0.3162, 0.0106], ["Li", "4a", 0.4194, 0.2504, 0.6729], ["P", "4a", 0.4572, 0.2546, 0.2397], ["S", "4a", 0.0841, 0.2554, 0.1168], ["S", "4a", 0.1314, 0.2433, 0.8025], ["S", "4a", 0.3973, 0.0197, 0.2933], ["S", "4a", 0.3981, 0.4864, 0.2972], ["S", "4a", 0.405, 0.2591, 0.063], ["I", "4a", 0.2015, 0.266, 0.4827]], "relaxed_in": "r²SCAN", "starting_structure": "a calculated one from the Materials Project"}, "values": {"refractive_index_at_long_wavelengths": 1.98, "electronic_permittivity": 3.94, "refractive_index_at_589_nm": 2.04, "refractive_index_at_589_nm_by_polarisation": {"nearly perpendicular to the bc plane": 2.03, "at 9° from c": 2.04, "along b": 2.05}, "birefringence_at_long_wavelengths": 0.013, "birefringence_at_589_nm": 0.015, "abbe_number": 25, "onset_of_direct_absorption_at_1_per_μm_eV": 4.23, "onset_above_band_gap_eV": 0.82, "onset_of_direct_absorption_at_10_per_μm_eV": 4.84, "direct_absorption_at_589_nm_per_μm": 0, "efficiency_of_an_ideal_solar_cell_0.5_μm_thick_by_direct_absorption_percent": 0.2}, "ground_state": {"method": "r²SCAN", "program": "dft", "energy_above_hull_meV_per_atom": 0, "magnetic_order": "none"}, "notes_on_the_results": {"notes": ["Every transition is moved up by 0.70 eV, which makes the least direct gap 3.42 eV, as in HSE06. That is also its band gap.", "The transition across r²SCAN's least direct gap, at Γ, is weak: its Kane energy 2|p|²/m is 0.04 eV, as a mean over polarisations. The first transition at that point whose mean Kane energy is 1 eV or more lies 1.33 eV higher.", "Direct absorption that is under 1 per μm, but can still matter in a thick piece, begins at the least direct gap of 3.42 eV.", "The polarisations' onsets lie close together: their spread, from where one reaches 1 per μm to where all do, is 0.06 eV.", "Up to 10 eV, the mean ε₂, smoothed, has peaks of 4.1 at 6.4 eV, 9.0 at 7.7 eV and 7.9 at 8.9 eV.", "Spin–orbit coupling, which is left out, narrows the least direct gap by 0.11 eV, and may move the onsets by as much.", "The remaining notes are on the crystal's structure and ground state.", "The competing phase LiI in space group P6_3mc has its ions in tetrahedra, and isn't the usual form, which is rock salt.", "Learned potentials relaxed some other structures of this formula and put them higher, and DFT didn't calculate them, so one may still be lower."]}, "run_times": {"this_property": ["HSE06 single point with band energies (26 atoms, 24 k-points, bands at 2 k-points): 42 s on 32 vCPUs (AMD EPYC).", "r²SCAN single point with independent-particle optics, 2 runs (26 atoms, 32 k-points): 48 s (1 k-point for the optics, 47 empty bands) and 19 min (101 empty bands) on 4 vCPUs (AMD EPYC).", "Together these used 1.7 vCPU-hours."]}}